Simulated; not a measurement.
{"formula": "Li2PbGeS4", "space_group": "I-42m", "property": "relaxed structure and ground state", "method": {"name": "r²SCAN+D4", "program": "dft", "in_general": "The crystal is relaxed with density functional theory in a plane-wave PAW code, using r²SCAN+D4, with spin. That is r²SCAN, a meta-GGA functional, with the D4 correction for dispersion forces. DFT starts from a learned potential's guess (PET-MAD or PET-OMat) where that lies near the starting structure, and from the starting structure too where the guess goes far. A few collinear magnetic orders are tried wherever a moment survives, and the relaxation keeps the starting symmetry unless such an order lowers it. All this is at 0 K, for perfectly ordered crystals, without zero-point energy, spin–orbit coupling or a Hubbard U. D4 adds an attraction between pairs of atoms, whose strength goes by their elements, their numbers of neighbours and their estimated charges, and a term for triples. For many elements the pairs' strength can change abruptly with the number of neighbours, which put steps of up to 40 meV per atom in the energies of their measured crystals as we scaled the cells. Such steps turned up with Be, Na, Mg, K, Ca, Cr, Mn, Fe, Co, Ni, Rb, Sr, Tc, Ru, Pd, In, Sn, Cs, Ba, Eu, Re, Os, Tl and Pb, though seldom with some of them. Smaller ones, of up to about 7 meV per atom, also turned up with some of the other elements, most often Mo and W.", "caveats": ["Spin–orbit coupling, which is left out, may narrow this gap. In our tests on 186 insulators with lead, pooled over methods from PBE and r²SCAN to hybrids and G₀W₀, it took 0.3 eV off the gap in the median, and up to 1.4."]}, "notes": ["The dispersion term of r²SCAN+D4 can change abruptly with an atom's number of neighbours. As we scaled measured crystals' cells, this put steps of up to 13 meV per atom in the energies of some with Pb. We didn't check this crystal or its elements' references for such a step. One could make its cell and energy wrong."], "structure": {"cell": {"a": 6.502, "c": 7.814}, "sites": [["Li", "4d", 0, 0.5, 0.25], ["Pb", "2a", 0, 0, 0], ["Ge", "2b", 0, 0, 0.5], ["S", "8i", 0.1975, 0.1975, 0.3382]], "relaxed_in": "r²SCAN+D4", "starting_structure": "a measured one from the Crystallography Open Database", "before_relaxation": {"space_group": "I-42m", "cell": {"a": 6.522, "c": 7.76}, "sites": [["Li", "4d", 0, 0.5, 0.25], ["Pb", "2a", 0, 0, 0], ["Ge", "2b", 0, 0, 0.5], ["S", "8i", 0.197, 0.197, 0.3376]]}}, "values": {"volume_Å3_per_atom": 20.65, "density_g_per_cm3": 4.24, "formation_energy_eV_per_atom": -0.963, "band_gap_eV": 2.64, "least_direct_gap_eV": 2.7, "magnetic_order": "none"}, "measured": ["Measured at an unlisted temperature: a = 6.522 Å and c = 7.760 Å (Aitken et al., Chemistry of Materials, 2001; COD 4002652). The relaxed volume is 0.1% larger. In the measured cell, the relaxed fractional coordinates put every atom within 0.01 Å of its measured place."], "notes_on_the_results": {"notes": ["Relaxed Li₂PbGeS₄: space group I-42m, 8 atoms in the primitive cell, 20.65 Å³ per atom, 4.24 g/cm³", "Neighbours: Li has 4 S at 2.45 Å [LiS₄, with angles of 95 and 147°]. Pb has 8 S (4 at 3.06 and 4 at 3.21 Å) [PbS₈ triangular dodecahedron]. Ge has 4 S at 2.21 Å [GeS₄ tetrahedron]. S has 1 Ge at 2.21 Å, 2 Li at 2.45 Å and 2 Pb at 3.06 and 3.21 Å. The shortest Li–Pb distance is 3.79 Å, Li–Ge 3.79 Å, Li–Li 3.91 Å and Pb–Ge 3.91 Å.", "Formation energy: −0.963 eV per atom, from bcc Li (space group Im-3m), fcc Pb (space group Fm-3m), Ge (space group Fd-3m) and orthorhombic S₈ (space group Fddd).", "Magnetism: no moments survive from a start with parallel spins.", "Band gap (r²SCAN+D4): 2.64 eV, indirect, from the zone-boundary point k = (0.5, 0, 0.5) to a point near k = (0.29, 0.29, 0.57). The least direct gap is 2.70 eV, at a point near k = (0.69, 0, 0.16). Spin–orbit coupling, which is left out, may narrow this gap. In our tests on 186 insulators with lead, pooled over methods from PBE and r²SCAN to hybrids and G₀W₀, it took 0.3 eV off the gap in the median, and up to 1.4. Here k is in the reciprocal axes of the conventional cell."]}, "run_times": {"this_calculation": ["The learned potential PET-MAD, first guess at the structure, which DFT may not use (8 atoms): 10 s on 4 vCPUs (Intel Xeon).", "r²SCAN+D4 single point (8 atoms, 75 k-points, spin-polarised): 18 s on 4 vCPUs (Intel Xeon).", "r²SCAN+D4 relaxation, 2 runs (8 atoms): 33 s (6×6×6 k-mesh, 3 steps) and 40 s (75 k-points, 6 steps) on 4 vCPUs (Intel Xeon).", "r²SCAN+D4 single point with band energies, 4 runs (8 atoms, 75 k-points): from 8 s (bands at 60 k-points) to 16 s (bands at 38 k-points) on 4 vCPUs, summing to 40 s.", "Together these used 9.4 vCPU-minutes."]}}